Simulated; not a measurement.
{"formula": "SbSe2", "space_group": "P-3m1", "property": "optical response and colour of a metal", "method": {"name": "r²SCAN+rVV10", "program": "dft", "known_error": "In our tests on 21 metals, its reflectance near 633 nm missed the measured one by 4 percentage points in the median, but by 19 to 28 in copper, TiN and AuAl₂, and in an earlier test by 38 in VN."}, "notes": ["The spectrum is that of independent particles, without local fields or spin–orbit coupling. The free electrons' damping isn't calculated, but taken as 0.1 eV. The transitions between bands are smeared by 0.1 eV, and their lifetimes, which would smooth peaks and dips, are left out.", "A reflectance is a flat surface's at normal incidence, and the colour is that of its mirror reflection in daylight. They and ε are means over polarisations. The film is free-standing and has that mean ε, and the sunlight is AM1.5G. The sphere is far smaller than the wavelength, and a value for a range is a mean over photon energy. The dip is the lowest clear local minimum from 390 to 750 nm, and its place is only rough.", "Local fields would change ε most for light polarised perpendicular to its layers.", "The lowest plasmon is taken as the first energy at which ε₁ rises through zero with an ε₂ under 2, or under 5 if that zero is sharp. The strongest peak of energy loss can lie far higher."], "values": {"unscreened_plasma_energy_of_free_electrons_eV": 3.77, "least_unscreened_plasma_energy_over_polarisations_eV": 2.96, "polarisation_of_plasmon_and_onset": "across c", "lowest_plasmon_eV": 0.99, "interband_onset_eV": 1.06, "width_of_clear_window_above_plasmon_eV": 0.07, "reflectance_percent": {"450 nm": 39, "550 nm": 34, "633 nm": 28, "650 nm": 28}, "permittivity_at_633_nm": {"ε1": 8.2, "ε2": 5.0}, "dip_in_reflectance": {"wavelength_nm": 640, "reflectance_percent": 28}, "interband_ε2": {"0.5 eV": 0.0, "0.75 eV": 0.0, "1 eV": 0.48, "1.25 eV": 3.9, "1.5 eV": 11, "2 eV": 4.5, "3 eV": 14, "5 eV": 12}, "colour_CIELAB": {"L*": 64, "a*": -3, "b*": -8, "C*": 9}, "sunlight_absorbed_by_an_opaque_piece_percent": 62, "daylight_through_a_10_nm_film_percent": 49, "width_of_hyperbolic_range_eV": 0.14, "absorption_of_a_small_sphere_in_water_um2_per_um3": {"400 to 700 nm": 5.8, "700 to 1350 nm": 6.5}, "mean_interband_ε2_from_800_to_2500_nm": 2.8}, "structure": {"cell": {"a": 3.845, "c": 6.219}, "sites": [["Sb", "1a", 0, 0, 0], ["Se", "2d", "1/3", "2/3", 0.2679]], "relaxed_in": "r²SCAN+rVV10", "starting_structure": "a calculated one from the Alexandria database"}, "ground_state": {"method": "r²SCAN+rVV10", "program": "dft", "energy_above_hull_meV_per_atom": 57, "magnetic_order": "none"}, "notes_on_the_results": {"notes": ["The free electrons' plasma energy is 3.77 eV (4.1 across c and 3.0 along c). The plasmon is given for light polarised across c, where the crystal conducts best. With the transitions between bands, the lowest plasmon lies at 0.99 eV, where that polarisation's ε₁ rises through zero and ε₂, with the free electrons' part, is 2.1. With such a loss a zero counts only if its width is under a fifth of its energy, and this one's width is 0.09 eV, which depends on the assumed damping. By axis, the lowest plasmons are: 0.99 eV across c and 0.75 eV along c.", "Up to 8 eV, the mean ε₂ of the transitions between bands has local peaks of 11 at 1.5 eV and 22 at 3.6 eV. For light polarised across c, the ε₂ of the transitions between bands first reaches 1 at 1.06 eV. It stays under 1 from the plasmon up to 1.06 eV, which is a clear window of 0.07 eV, less than the transitions are smeared by.", "Between 0.5 and 5 eV, a small sphere of it in water absorbs with its most prominent peak at 0.92 eV, where its cross-section for each volume is 30 μm² per μm³ and ε is −3.3 + 2.2i for the polarisation that absorbs most. By 5 eV that cross-section has risen further, to 38. The sphere's plasmon needs ε₁ near −3.5 and a small ε₂.", "From 0.80 eV to 0.94 eV the crystal is hyperbolic: ε₁ is negative for one polarisation and positive for another, and in both larger in size than ε₂. The loss matters least at 0.85 eV, where ε is −7.3 + 2.7i across c and 3.9 + 1.4i along c. Its lower end is set by the positive ε₁, and just beyond it ε is 1.7 + 1.8i along c. Its upper end is set by the negative ε₁, and just beyond it ε is −1.8 + 2.1i across c.", "The remaining notes are on the crystal's structure and ground state.", "The crystal lies 57 meV per atom above another structure of this formula, one built by analogy with a form of BiSe₂, in space group C2/m."]}, "run_times": {"this_property": ["r²SCAN+rVV10 single point with independent-particle optics (3 atoms, 847 k-points, 47 bands, k·p interpolation between the k-points): 30 s on 4 vCPUs (AMD EPYC)."]}}